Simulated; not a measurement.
{"formula": "HfTiGa2", "space_group": "P4/mmm", "property": "relaxed structure and formation energy", "method": {"name": "r²SCAN", "program": "dft", "known_error": "On alloys and other crystals with few anions or none in our tests, it missed measured formation enthalpies by 0.05 eV per atom and volumes by 1.5% on average. Its competing phases and elements may have used any of our builds. Put on one zero, their energies agreed within 0.13 meV per atom in nine of ten, but about one magnetic run in fifty ended in another state."}, "notes": ["A learned potential took the relaxation's first steps, and DFT finished it. No distortion of lower symmetry was looked for, except any that an order of spins or orbitals brings, so the crystal may be unstable against one.", "The values with spin–orbit coupling rest on a further run, with no atom moved and the spins started along c. All the others leave it out.", "The hull is built from a list of measured and predicted phases of these elements, in the same method. Most of those were relaxed by a learned potential and then loosely by DFT, which in a few left the potential's cell as it was.", "In our tests the cohesive energies of 22 transition metals missed by 0.4 eV per atom on average, and a compound carries its elements' errors in proportion.", "The states at the Fermi level are averaged over about 0.1 eV.", "The formation energy is relative to hcp Hf, ω-Ti (lower in r²SCAN than its usual form) and α-Ga.", "Our list of phases has no other structure of this formula, so none was compared."], "caution": "Some of these results are doubtful; see the notes after them.", "values": {"formation_energy_eV_per_atom": -0.477, "energy_above_hull_meV_per_atom": 89, "cohesive_energy_eV_per_atom": 4.66, "band_gap_eV": 0.0, "states_at_fermi_level_per_eV_per_atom": 0.55, "unenhanced_sommerfeld_coefficient_mJ_per_K2_per_mol_of_atoms": 1.28, "density_g_per_cm3": 9.03, "volume_Å3_per_atom": 16.82, "magnetic_order": "antiferromagnetic", "kind_of_order_is_decided_in_this_method": true, "net_moment_μB_per_formula_unit": 0.0, "formation_energy_with_spin_orbit_eV_per_atom": -0.476, "band_gap_with_spin_orbit_eV": 0.0, "states_at_fermi_level_with_spin_orbit_per_eV_per_atom": 0.55, "dimensions_of_bonding": 3, "is_polar": false, "nearest_neighbours_Å": {"Hf–Ga": 2.87, "Ti–Ga": 2.87}, "neighbours": {"Hf": "8 Ga at 2.87 Å and 4 Ti at 2.89 Å [cuboctahedron]", "Ti": "8 Ga at 2.87 Å and 4 Hf at 2.89 Å [cuboctahedron]", "Ga": "4 Hf at 2.87 Å, 4 Ti at 2.87 Å and 4 Ga at 2.89 Å [cuboctahedron]"}, "lowest_mixture_of_other_formulas": [{"formula": "HfGa", "space_group": "I4_1/amd", "share_of_atoms": 0.5, "formation_energy_eV_per_atom": -0.604, "structure_is_by_analogy": true}, {"formula": "TiGa", "space_group": "P4/mmm", "share_of_atoms": 0.5, "formation_energy_eV_per_atom": -0.527, "structure_is_from": "the Materials Project"}], "energy_above_that_mixture_meV_per_atom": 89}, "structure": {"cell": {"a": 4.089, "c": 4.026}, "sites": [["Hf", "1a", 0, 0, 0], ["Ti", "1c", 0.5, 0.5, 0], ["Ga", "2e", 0, 0.5, 0.5]], "relaxed_in": "r²SCAN", "before_relaxation": {"source": "a calculated one from the Alexandria database", "space_group": "P4/mmm", "cell": {"a": 4.118, "c": 4.031}, "sites": [["Hf", "1a", 0, 0, 0], ["Ti", "1c", 0.5, 0.5, 0], ["Ga", "2e", 0, 0.5, 0.5]]}}, "notes_on_the_results": {"notes": ["The HfGa in the mixture lies 29 meV per atom below a measured form, which is in space group Pbcm (COD 1522450).", "Only some starts reach its moments, and DFT often gives such a metal moments that the real one lacks, so this one's may not be real."]}, "run_times": {"relaxation_and_ground_state": ["The learned potential PET-MAD, first guess at the structure, which DFT may not use (4 atoms): 18 s on 4 vCPUs (Intel Xeon).", "r²SCAN single point, 11 runs: from 3 s (4 atoms, 432 k-points, light settings) to 26 s (8 atoms, 216 k-points, spin-polarised, light settings) on 4 vCPUs, summing to 1.8 min.", "r²SCAN single point (8 atoms, 1,536 k-points, spin-polarised): 27 s on 16 vCPUs (AMD EPYC).", "r²SCAN relaxation, 4 runs (4 atoms, 588 k-points, spin-polarised, 4 steps): 11 to 22 s each on 4 vCPUs, summing to 64 s.", "r²SCAN relaxation, 3 runs: from 5 s (4 atoms, 3,168 k-points, 5 steps) to 72 s (8 atoms, 1,536 k-points, spin-polarised, 4 steps) on 16 vCPUs, summing to 88 s.", "r²SCAN single point with band energies (8 atoms, 1,536 k-points, bands at 262 k-points, spin-polarised): 27 s on 16 vCPUs (AMD EPYC).", "r²SCAN single point with density of states (8 atoms, 128 k-points, 1,024-point k-mesh for the density of states, spin-polarised): 11 s on 16 vCPUs (AMD EPYC).", "r²SCAN+SOC single point with density of states (8 atoms, 128 k-points, 1,024-point k-mesh for the density of states): 23 s on 16 vCPUs (AMD EPYC).", "Together these used 59 vCPU-minutes."]}}